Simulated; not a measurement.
{"material": "amorphous La₂O₃", "defect": "interstitial Cu", "method": "These results are calculated by density functional theory, in the hybrid HSE06 unless a key names another functional. The film is modelled by 6 periodic cells, with no surface, which were chosen from 9 for a low energy and a wide gap. First the learned potential PET-MAD-S 1.6 quenched them from the melt at about 400 K/ps, with springs to keep hot anions from pairing. r²SCAN then aged each by keeping whichever of over 100 local disturbances lowered it, and r²SCAN+rVV10 relaxed it to zero stress. Plain r²SCAN then relaxed its atoms once more. Each site is a random hollow of a cell. The film only relaxes about the defect, and isn't melted or annealed with it, so an impurity that was there during growth may be bonded otherwise. The search can move the defect by a bond or more, and to another place at each charge. Our plane-wave PAW DFT code relaxed each charge at fixed volume and spin, first in r²SCAN (500 eV) from distorted starts and from the neighbouring charges' structures, and then in HSE06 (450 eV) from the best of those, and at some sites also from the bond that two holes make in the cell with nothing added, at Γ. Spin–orbit coupling and zero-point motion are left out. Charged cells have Kumagai and Oba's correction, and vertical levels that of Gake et al., both in our own code, with the film's dielectric constants from perturbation theory in r²SCAN, at Γ in one to three of its cells. A carrier that is trapped away from the defect gets a point charge of its own, even in a neutral cell. Where such a neutral has one pair and no spin, the defect's point charge is shifted by the dipole of the ions' moves. With a distant carrier the correction is rough, and can be off by more than the error stated below.", "known_error": "In our tests, mostly on vacancies, H and main-group guests in oxides and nitrides, a site's thermodynamic level in HSE06 moved by 0.05 eV in VASP at the same structures (root mean square), by 0.2 in a cell four times as large, and by 0.2 with 60% more starts, which moved a mean of six sites by 0.1. Most hardly moved, and a few by 1 eV or more. Those starts moved HSE06's vertical levels by 0.4 eV, and formation energies in both HSE06 and r²SCAN by 0.2, apart from two sites in Si₃N₄. Where we compared them, HSE06's gaps of such cells lay from about 1.5 eV under measured ones (SiO₂ and AlN) to about 1 over (Nb₂O₅), so whether a level near an edge is in a real film's gap isn't settled.", "check_against_measurements": "In HSE06, eleven vertical levels in amorphous oxides were 0.9 eV from measured absorption, photoemission and detrapping energies (root mean square), which misses our bar of 0.6, though an absorption also has the attraction that these leave out. The error in a change was 1.2 eV, against 2.1 for predicting none. HSE06's thermodynamic levels in two silicate glasses failed against redox potentials in melts: under 80% of pairs were in order, and changes were worse than predicting none. A melt compensates each charge and these cells don't, and the errors follow the defect's charge, by about 1 eV for each unit.", "definitions": "A level is the Fermi level at which two relaxed charges are equal in energy, whatever barrier lies between them. A vertical level keeps the atoms of its first charge, and has no attraction between electron and hole. Each method's edges are its own highest filled and lowest empty levels of the same cell with nothing added. They can be tail states, and they and the film's own traps can lie on the miscoordinated atoms that a fast quench leaves. U is the level at which a charge gains an electron less that at which it loses one. It is given only at sites where every carrier is on or beside the defect, and the spin on the Cu changes in both steps with no bond between anions made or broken, so its mean needn't be the difference of the mean levels. A carrier counts as spread if under about half of it lies in a sphere of 15 atoms' volume. So small a cell can't hold a shallow, hydrogen-like state. A state with no unpaired electron is spin-restricted. Some vertical levels' final states were also tried with two unpaired electrons, of parallel or opposed spins, and the lowest that is on or beside the defect counts. Each method has its own state of each charge, which is the lowest that it found before any correction, except that one with a spread carrier has to be 0.7 eV lower to count, and one with a carrier trapped elsewhere 0.5 eV. Charges that weren't tried can be lower, as the film itself can trap further carriers. A bond is any contact within 0.45 Å of the covalent radii's sum that no third atom bridges at over 80°. But two cations, or two anions, that have two N or O neighbours in common count as bonded only if they share a filled orbital near the gap. Formation energies have the Fermi level at the method's own valence edge, and exchange atoms with fcc Cu. They leave out what the glass itself gained, where undoing the defect shows a gain. If the Cu held all the change, its formal valence would be the charge.", "charges_tried": ["+3", "+2", "+1", "0", "−1"], "sites": 5, "further_sites_left_out_as_their_cells_began_to_crystallise_in_the_search": ["site 2 of 6"], "levels": [{"charges": "+3/+2", "above_valence_edge_in_hse06_ev": null, "below_conduction_edge_in_hse06_ev": null, "above_valence_edge_by_site_in_hse06_ev": [0.47, 0.69, 0.86, null, 0.79], "above_valence_edge_in_r2scan_ev": null, "notes_on_hse06": ["At 1 of the 5 sites there is no value, as at charge +3 two holes may do better in the bond that they make in the cell with nothing added, which the search didn't settle."]}, {"charges": "+2/+1", "above_valence_edge_in_hse06_ev": {"mean": 1.52, "standard_deviation": 0.53, "sites": 5}, "below_conduction_edge_in_hse06_ev": {"mean": 3.22, "standard_deviation": 0.63, "sites": 5}, "above_valence_edge_by_site_in_hse06_ev": [0.85, 1.38, 1.62, 1.44, 2.32], "above_valence_edge_in_r2scan_ev": {"mean": 0.83, "standard_deviation": 0.56, "sites": 5}}, {"charges": "+1/0", "above_valence_edge_in_hse06_ev": {"mean": 4.09, "standard_deviation": 0.2, "sites": 5}, "below_conduction_edge_in_hse06_ev": {"mean": 0.66, "standard_deviation": 0.23, "sites": 5}, "above_valence_edge_by_site_in_hse06_ev": [4.12, 3.96, 4.13, 3.85, 4.37], "above_valence_edge_where_all_carriers_are_on_or_beside_the_defect_in_hse06_ev": {"mean": 4.12, "standard_deviation": 0.21, "sites": 4}, "above_valence_edge_in_r2scan_ev": {"mean": 3.22, "standard_deviation": 0.14, "sites": 5}, "notes_on_hse06": ["At 1 of the 5 sites a carrier lies mainly on the film's atoms beyond the defect's first neighbours at charge 0, in a trap that the film has anyway or that the defect made."]}, {"charges": "0/−1", "above_valence_edge_in_hse06_ev": {"mean": 3.62, "standard_deviation": 0.46, "sites": 5}, "below_conduction_edge_in_hse06_ev": {"mean": 1.12, "standard_deviation": 0.48, "sites": 5}, "above_valence_edge_by_site_in_hse06_ev": [3.47, 4.33, 3.73, 3.49, 3.07], "above_valence_edge_where_all_carriers_are_on_or_beside_the_defect_in_hse06_ev": {"mean": 3.44, "standard_deviation": 0.27, "sites": 4}, "above_valence_edge_in_r2scan_ev": {"mean": 2.92, "standard_deviation": 0.29, "sites": 5}, "notes_on_hse06": ["At 1 of the 5 sites a carrier lies mainly on the film's atoms beyond the defect's first neighbours at charge 0, in a trap that the film has anyway or that the defect made."]}, {"charges": "+1/−1", "above_valence_edge_in_hse06_ev": {"mean": 3.85, "standard_deviation": 0.19, "sites": 5}, "below_conduction_edge_in_hse06_ev": {"mean": 0.89, "standard_deviation": 0.23, "sites": 5}, "above_valence_edge_by_site_in_hse06_ev": [3.79, 4.15, 3.93, 3.67, 3.72], "above_valence_edge_in_r2scan_ev": {"mean": 3.07, "standard_deviation": 0.17, "sites": 5}}], "vertical_levels": [{"from_charge": "+3", "to_charge": "+2", "above_valence_edge_in_hse06_ev": null, "below_conduction_edge_in_hse06_ev": null, "above_valence_edge_by_site_in_hse06_ev": [4.36, 1.94, 2.37, null, 2.09], "notes_on_hse06": ["At 1 of the 5 sites there is no value, as a carrier lay away from the defect, the orbital nearest the gap wasn't the defect's, the changed state wasn't found on it, a calculation failed, or a relaxed state is in doubt. Any mean leaves such sites out."]}, {"from_charge": "+2", "to_charge": "+3", "above_valence_edge_in_hse06_ev": {"mean": -0.31, "sites": 1}, "below_conduction_edge_in_hse06_ev": {"mean": 5.01, "sites": 1}, "above_valence_edge_by_site_in_hse06_ev": [null, null, null, -0.31, null], "notes_on_hse06": ["At 4 of the 5 sites there is no value, as a carrier lay away from the defect, the orbital nearest the gap wasn't the defect's, the changed state wasn't found on it, a calculation failed, or a relaxed state is in doubt. Any mean leaves such sites out.", "At 1 of the 5 sites it lies within the valence band."]}, {"from_charge": "+2", "to_charge": "+1", "above_valence_edge_in_hse06_ev": {"mean": 3.38, "standard_deviation": 0.33, "sites": 5}, "below_conduction_edge_in_hse06_ev": {"mean": 1.37, "standard_deviation": 0.45, "sites": 5}, "above_valence_edge_by_site_in_hse06_ev": [2.86, 3.45, 3.27, 3.66, 3.64]}, {"from_charge": "+1", "to_charge": "+2", "above_valence_edge_in_hse06_ev": {"mean": 0.13, "standard_deviation": 0.52, "sites": 4}, "below_conduction_edge_in_hse06_ev": {"mean": 4.57, "standard_deviation": 0.57, "sites": 4}, "above_valence_edge_by_site_in_hse06_ev": [null, -0.06, -0.16, -0.15, 0.91], "notes_on_hse06": ["At 1 of the 5 sites there is no value, as a carrier lay away from the defect, the orbital nearest the gap wasn't the defect's, the changed state wasn't found on it, or a calculation failed. Any mean leaves such sites out.", "At 3 of the 5 sites it lies within the valence band."]}, {"from_charge": "0", "to_charge": "+1", "above_valence_edge_in_hse06_ev": {"mean": 2.33, "standard_deviation": 0.55, "sites": 3}, "below_conduction_edge_in_hse06_ev": {"mean": 2.38, "standard_deviation": 0.45, "sites": 3}, "above_valence_edge_by_site_in_hse06_ev": [null, null, 2.92, 2.23, 1.84], "notes_on_hse06": ["At 2 of the 5 sites there is no value, as a carrier lay away from the defect, the orbital nearest the gap wasn't the defect's, the changed state wasn't found on it, or a calculation failed. Any mean leaves such sites out."]}, {"from_charge": "0", "to_charge": "−1", "above_valence_edge_in_hse06_ev": {"mean": 4.44, "standard_deviation": 0.31, "sites": 3}, "below_conduction_edge_in_hse06_ev": {"mean": 0.27, "standard_deviation": 0.22, "sites": 3}, "above_valence_edge_by_site_in_hse06_ev": [null, null, 4.77, 4.42, 4.14], "notes_on_hse06": ["At 2 of the 5 sites there is no value, as a carrier lay away from the defect, the orbital nearest the gap wasn't the defect's, the changed state wasn't found on it, or a calculation failed. Any mean leaves such sites out."]}, {"from_charge": "−1", "to_charge": "0", "above_valence_edge_in_hse06_ev": {"mean": 2.36, "standard_deviation": 0.29, "sites": 5}, "below_conduction_edge_in_hse06_ev": {"mean": 2.38, "standard_deviation": 0.32, "sites": 5}, "above_valence_edge_by_site_in_hse06_ev": [2.26, 2.71, 2.38, 2.54, 1.93]}], "u_by_charge_in_hse06_ev": {"+2": null, "+1": {"mean": 2.56, "standard_deviation": 0.52, "sites": 4}, "0": {"mean": -0.67, "standard_deviation": 0.43, "sites": 4}}, "states_in_hse06": [{"charge": "+3", "sites_by_where_its_carriers_lie": null, "sites_where_it_is_the_lowest_of_the_charges_tried_somewhere_in_the_gap": 4, "sites_where_the_lowest_charge_is_unknown_as_one_has_no_energy": 1, "sites_by_unpaired_electrons": null, "sites_with_a_new_bond_between_anions": null, "bonds_of_the_added_Cu": null, "formation_energy_in_r2scan_ev": null}, {"charge": "+2", "sites_by_where_its_carriers_lie": {"on or beside the defect": 5}, "sites_where_it_is_the_lowest_of_the_charges_tried_somewhere_in_the_gap": 4, "sites_where_the_lowest_charge_is_unknown_as_one_has_no_energy": 1, "sites_by_unpaired_electrons": {"1": 5}, "sites_by_element_with_most_spin": {"Cu": 5}, "spin_on_the_added_Cu_where_the_state_has_unpaired_electrons": {"mean": 0.65, "standard_deviation": 0.03, "sites": 5}, "bonds_of_the_added_Cu": {"O": {"mean_number": 3.6, "mean_length_angstrom": 1.94}, "La": {"mean_number": 0.2, "mean_length_angstrom": 2.88}}, "formation_energy_in_r2scan_ev": {"mean": -1.99, "standard_deviation": 0.88, "sites": 5}}, {"charge": "+1", "sites_by_where_its_carriers_lie": {"on or beside the defect": 5}, "sites_where_it_is_the_lowest_of_the_charges_tried_somewhere_in_the_gap": 4, "sites_where_the_lowest_charge_is_unknown_as_one_has_no_energy": 1, "sites_by_unpaired_electrons": {"0": 5}, "bonds_of_the_added_Cu": {"O": {"mean_number": 2.4, "mean_length_angstrom": 1.93}, "La": {"mean_number": 1.0, "mean_length_angstrom": 3.17}}, "formation_energy_in_r2scan_ev": {"mean": -1.16, "standard_deviation": 0.65, "sites": 5}}, {"charge": "0", "sites_by_where_its_carriers_lie": {"on or beside the defect": 4, "some trapped elsewhere in the film": 1}, "sites_where_it_is_the_lowest_of_the_charges_tried_somewhere_in_the_gap": 1, "sites_where_the_lowest_charge_is_unknown_as_one_has_no_energy": 1, "sites_by_unpaired_electrons": {"1": 5}, "sites_by_element_with_most_spin": {"Cu": 4, "La": 1}, "the_guests_spin_and_bonds_are_of": "the 4 of these sites with no carrier elsewhere", "spin_on_the_added_Cu_where_the_state_has_unpaired_electrons": {"mean": 0.35, "standard_deviation": 0.12, "sites": 4}, "bonds_of_the_added_Cu": {"O": {"mean_number": 2.5, "mean_length_angstrom": 2.04}, "La": {"mean_number": 1.8, "mean_length_angstrom": 3.36}}, "formation_energy_in_r2scan_ev": {"mean": 2.06, "standard_deviation": 0.61, "sites": 5}}, {"charge": "−1", "sites_by_where_its_carriers_lie": {"on or beside the defect": 5}, "sites_where_it_is_the_lowest_of_the_charges_tried_somewhere_in_the_gap": 4, "sites_where_the_lowest_charge_is_unknown_as_one_has_no_energy": 1, "sites_by_unpaired_electrons": {"0": 5}, "bonds_of_the_added_Cu": {"La": {"mean_number": 4.0, "mean_length_angstrom": 3.08}, "O": {"mean_number": 1.6, "mean_length_angstrom": 2.15}}, "formation_energy_in_r2scan_ev": {"mean": 4.98, "standard_deviation": 0.82, "sites": 5}}], "film": {"cells": 6, "atoms_in_a_cell": {"La": 42, "O": 63}, "atoms_of_all_its_cells_by_number_of_bonds_in_r2scan": {"La": {"5": 21, "6": 139, "7": 86, "8": 6}, "O": {"3": 15, "4": 277, "5": 82, "6": 4}}, "density_in_r2scan_rvv10_g_per_cm3": 6.2, "static_dielectric_constant_in_r2scan": 27.33, "electronic_dielectric_constant_in_r2scan": 4.31, "gap_in_hse06_ev": 4.76, "gap_in_r2scan_ev": 3.74, "cells_found_to_trap_one_hole_stably_with_nothing_added_in_hse06": "6 of 6", "level_of_that_hole_above_valence_edge_in_hse06_ev": {"mean": 0.87, "standard_deviation": 0.08, "sites": 6}, "cells_found_to_trap_one_electron_stably_with_nothing_added_in_hse06": "6 of 6", "level_of_that_electron_above_valence_edge_in_hse06_ev": {"mean": 4.09, "standard_deviation": 0.18, "sites": 6}}, "run_times": ["a batch of r²SCAN relaxations in our DFT code, 230 runs (105 to 106 atoms): 15 to 884 s each on 16 vCPUs (AMD EPYC).", "a batch of HSE06 relaxations in our DFT code, 65 runs (105 to 106 atoms): 41 to 909 s each on 16 vCPUs (AMD EPYC).", "a batch of HSE06 single points in our DFT code, 6 runs (106 atoms): 270 to 584 s each on 16 vCPUs (AMD EPYC).", "a further HSE06 relaxation in our DFT code, 2 runs (106 atoms): 181 to 605 s each on 16 vCPUs (Intel Xeon).", "a further r²SCAN relaxation in our DFT code (106 atoms): 66 s on 16 vCPUs (Intel Xeon).", "a further HSE06 single point in our DFT code, 2 runs (106 atoms): 173 to 256 s each on 16 vCPUs (Intel Xeon).", "a further HSE06 single point in our DFT code, with no result (106 atoms): 2 s on 8 vCPUs (Intel Xeon).", "a further HSE06 single point in our DFT code (106 atoms): 258 s on 8 vCPUs (Intel Xeon)."]}